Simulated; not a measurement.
{"formula": "Cs2KMnF6", "space_group": "Fm-3m", "property": "the elastic constants, and the bulk, shear and Young's moduli", "method": {"name": "small strains, starting from the crystal as relaxed in BLYP", "program": "our DFT code", "run_in": "BLYP", "as_run": ["Our DFT code strained the relaxed crystal, in BLYP."], "in_general": "The cell is strained slightly along each independent direction, its atoms are relaxed, and the elastic constants are read from the stresses, in the ground state's own method and magnetic order. The moduli are Hill's means for a dense polycrystal at 0 K. They say how a perfect crystal gives at first, and nothing of when it yields or breaks. Our DFT code, VASP or ABINIT gives the forces and stresses, and our own scripts fit the constants to them. Outside our DFT code they also relax the atoms, and they correct VASP's stress for its cutoff."}, "notes": ["Our DFT code strained the relaxed crystal, in BLYP."], "caution": "Some of these results are doubtful; see the notes after them.", "structure": {"cell": {"a": 9.307}, "sites": [["Cs", "8c", 0.25, 0.25, 0.25], ["K", "4a", 0, 0, 0], ["Mn", "4b", 0.5, 0.5, 0.5], ["F", "24e", 0.2866, 0, 0]], "relaxed_in": "BLYP", "starting_structure": "a calculated one from the Materials Project"}, "values": {"bulk_modulus_in_GPa": null, "shear_modulus_in_GPa": null, "Young's_modulus_in_GPa": null}, "notes_on_the_results": {"notes": ["Stiffness: no reliable result. A strained cell lies 2.9 meV per atom lower than it would if its stress were linear in the strain, so the stresses give no reliable elastic constants. That can happen where a strain lets an open shell's orbitals or spins settle into another state, or where the crystal is near an instability.", "A linear fit to the stresses all the same gives, in GPa, C₁₁ = −10.4, C₁₂ = 48.1, C₄₄ = 13.1 (atoms relaxed under strains of about 1%, averaged over magnetic domains). By those the crystal would be mechanically unstable. These numbers may be far off, and don't count as results."]}, "run_times": {"this_calculation": ["Our DFT code, BLYP relaxation in a fixed cell for the elastic constants, 5 runs (10 atoms, 11×11×11 k-mesh, spin-polarised): from 12 s (1 step) to 6.4 min (15 steps) on 16 vCPUs (AMD EPYC), summing to 14 min.", "Our DFT code, BLYP single point for the elastic constants (10 atoms, 11×11×11 k-mesh, spin-polarised): 32 s on 16 vCPUs (Intel Xeon).", "Together these used 3.8 vCPU-hours."]}}